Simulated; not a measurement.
{"formula": "Ni3VTe2Se2", "space_group": "Cmm2", "property": "Bader charges", "method": {"name": "r²SCAN, with Bader's analysis of the density", "program": "our DFT code", "known_error": "In our tests on over 100 crystals, our DFT code's and VASP's mean charges of an element differed by 0.01 e in the median, and by about 0.3 e at most, in perchlorates, where our DFT code's match a calculation with all the electrons."}, "notes": ["A Bader charge is not an oxidation state: in a salt it's usually smaller, and in an alloy it also counts how the atoms share the space.", "Our own script averages the atoms' charges, and gives any maximum of the density on a bond between two like atoms of a non-metal or metalloid to those atoms.", "Electrons between the atoms, as in an electride, count as an atom's unless the density has a maximum there.", "The values leave out spin–orbit coupling.", "The remaining notes are on the crystal's structure and ground state.", "Without a U, r²SCAN can turn an insulating sulfide or selenide with moments into a metal, as r²SCAN did GaV₄S₈ in our tests, though most such metals had no gap in HSE06 either.", "r²SCAN can give a metal moments that are too large, or that the real one lacks, and can choose the wrong order."], "values": {"mean_charges_e": {"Ni": 0.19, "V": 1.21, "Te": -0.27, "Se": -0.61}, "mean_basin_volumes_Å3": {"Ni": 14.6, "V": 10.6, "Te": 32.3, "Se": 26.9}}, "structure": {"cell": {"a": 7.87, "b": 7.894, "c": 5.569}, "sites": [["Ni", "2a", 0, 0, 0], ["Ni", "4c", 0.25, 0.25, 0.4735], ["V", "2a", 0, 0, 0.4885], ["Te", "4e", 0, 0.2641, 0.7519], ["Se", "4d", 0.2425, 0, 0.2449]], "relaxed_in": "r²SCAN", "starting_structure": "a calculated one from the Open Quantum Materials Database"}, "ground_state": {"method": "r²SCAN", "program": "our DFT code", "energy_above_hull_meV_per_atom": 74, "magnetic_order": "ferromagnetic"}, "run_times": {"this_property": ["Our DFT code, r²SCAN single point with Bader charges (8 atoms, 600 k-points, spin-polarised): 62 s on 16 vCPUs (AMD EPYC)."]}}